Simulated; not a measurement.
{"formula": "MoN", "space_group": "P6_3mc", "property": "the elastic constants, and the bulk, shear and Young's moduli", "method": {"name": "small strains, starting from the crystal as relaxed in OFR2", "program": "VASP 6.6.1", "run_in": "OFR2", "as_run": ["VASP strained the relaxed crystal, in OFR2."], "in_general": "The cell is strained slightly along each independent direction, its atoms are relaxed, and the elastic constants are read from the stresses, in the ground state's own method and magnetic order. The moduli are Hill's means for a dense polycrystal at 0 K. They say how a perfect crystal gives at first, and nothing of when it yields or breaks. Our DFT code, VASP or ABINIT gives the forces and stresses, and our own scripts fit the constants to them. Outside our DFT code they also relax the atoms, and they correct VASP's stress for its cutoff."}, "notes": ["VASP strained the relaxed crystal, in OFR2."], "caution": "Some of these results are doubtful; see the notes after them.", "structure": {"cell": {"a": 5.712, "c": 5.64}, "sites": [["Mo", "2a", 0, 0, 0], ["Mo", "6c", 0.4874, 0.5126, 0.0061], ["N", "2b", "1/3", "2/3", 0.7317], ["N", "6c", 0.1666, 0.8334, 0.2625]], "relaxed_in": "OFR2", "starting_structure": "a measured one from the Crystallography Open Database"}, "values": {"bulk_modulus_in_GPa": 348, "shear_modulus_in_GPa": 213, "Young's_modulus_in_GPa": 531}, "notes_on_the_results": {"notes": ["Elastic constants in GPa (atoms relaxed under strains of about 2%, x along a and y in the plane of a and b): C₁₁ = 537, C₁₂ = 192, C₁₃ = 245, C₃₃ = 750, C₄₄ = 269.", "A polycrystal, by Hill's mean: bulk modulus 348 GPa, shear modulus 213 GPa, Young's modulus 531 GPa, Poisson's ratio 0.25.", "A strain moves atoms by up to 0.13 Å, so a constant may depend on the strain's size."]}, "run_times": {"this_calculation": ["The learned potential PET-OMat, finite-difference Hessian to precondition DFT's relaxation, 5 runs (16 atoms): 12 to 14 s each on 4 vCPUs (AMD EPYC), summing to 64 s.", "VASP, OFR2 relaxation in a fixed cell for the elastic constants, 3 runs (16 atoms, 10×10×10 k-mesh): from 9.8 min to 12 min (both of those: 5 steps) on 16 vCPUs, summing to 33 min.", "VASP, OFR2 relaxation in a fixed cell for the elastic constants, 2 runs (16 atoms, 10×10×10 k-mesh): 61 min (11 steps) and 2.6 h (20 steps) on 32 vCPUs.", "VASP, OFR2 single point for the elastic constants (16 atoms, 10×10×10 k-mesh): 5.8 min on 16 vCPUs (AMD EPYC).", "Together these used 126 vCPU-hours."]}}